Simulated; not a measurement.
{"formula": "SrCa(CO3)2", "space_group": "Pmc2_1", "property": "Bader charges", "method": {"name": "r²SCAN, with Bader's analysis of the density", "program": "our DFT code", "known_error": "In our tests on over 100 crystals, our DFT code's and VASP's mean charges of an element differed by 0.01 e in the median, and by about 0.3 e at most, in perchlorates, where our DFT code's match a calculation with all the electrons."}, "notes": ["A Bader charge is not an oxidation state: in a salt it's usually smaller, and in an alloy it also counts how the atoms share the space.", "Our own script averages the atoms' charges, and gives any maximum of the density on a bond between two like atoms of a non-metal or metalloid to those atoms.", "The remaining notes are on the crystal's structure and ground state.", "The gap in r²SCAN is typically 20 to 30% too narrow, by our tests."], "structure": {"cell": {"a": 5.246, "b": 6.392, "c": 7.344}, "sites": [["Sr", "2a", 0, 0.1115, 0], ["Ca", "2b", 0.5, 0.4824, 0.2946], ["C", "2a", 0, 0.414, 0.5834], ["C", "2b", 0.5, 0.0384, 0.3222], ["O", "2a", 0, 0.2437, 0.6702], ["O", "2b", 0.5, 0.1503, 0.881], ["O", "4c", 0.211, 0.4922, 0.0409], ["O", "4c", 0.2884, 0.1373, 0.2967]], "relaxed_in": "r²SCAN", "starting_structure": "a calculated one from the Materials Project"}, "values": {"mean_charges_e": {"Sr": 1.69, "Ca": 1.67, "C": 2.35, "O": -1.34}, "mean_basin_volumes_Å3": {"Sr": 16.0, "Ca": 11.9, "C": 3.4, "O": 14.7}}, "ground_state": {"method": "r²SCAN", "program": "our DFT code", "energy_above_hull_meV_per_atom": 3, "magnetic_order": "none"}, "run_times": {"this_property": ["Our DFT code, r²SCAN single point with Bader charges (20 atoms, 160 k-points): 53 s on 4 vCPUs (AMD EPYC)."]}}